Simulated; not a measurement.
{"formula": "Ca2Pd2Pt6P", "space_group": "Amm2", "property": "plasma frequency and Fermi velocity", "method": {"name": "r²SCAN", "program": "The DFT code and BoltzTraP2 26.3.1", "known_error": "In our tests on 28 metals, its plasma frequencies missed the measured ones by 13% in the median and were mostly too high, most of all in the magnets Fe and FeSn, at 1.7 and 2.6 times the measured."}, "notes": ["BoltzTraP2 interpolated the bands from 3344 irreducible k-points. The sums over the Fermi surface are at 300 K, without spin–orbit coupling. The plasma frequency is Drude's, unscreened. All electrons are taken to have one mean free path λ, which isn't calculated. Correlations that make electrons heavier are left out."], "values": {"plasma_frequency_eV": 3.48, "rms_fermi_velocity_1e5_m_per_s": 4.67, "resistivity_times_mean_free_path_1e-16_ohm_m2": 20.0, "lowest_plasma_frequency_eV": 2.23, "highest_plasma_frequency_eV": 4.45, "resistivity_times_mean_free_path_along_best_axis_1e-16_ohm_m2": 12.8, "resistivity_times_mean_free_path_along_worst_axis_1e-16_ohm_m2": 43.5}, "structure": {"cell": {"a": 4.249, "b": 17.417, "c": 5.349}, "sites": [["Ca", "4d", 0, 0.1221, 0], ["Pd", "4e", 0.5, 0.1097, 0.5016], ["Pt", "2a", 0, 0, 0.5172], ["Pt", "2b", 0.5, 0, 0.1346], ["Pt", "4d", 0, 0.2027, 0.4979], ["Pt", "4e", 0.5, 0.2478, 0.241], ["P", "2b", 0.5, 0, 0.7256]], "relaxed_in": "r²SCAN", "starting_structure": "a calculated one, made by putting other elements into a structure from the Materials Project or the Crystallography Open Database and relaxing it with the learned potential PET-OMat"}, "ground_state": {"method": "r²SCAN", "program": "dft", "energy_above_hull_meV_per_atom": 42, "magnetic_order": "none"}, "notes_on_the_results": {"notes": ["The plasma frequency is 4.45 eV along a, 3.41 along c and 2.23 along b, with a root mean square of 3.48. On their own k-mesh, these sums have 0.38 states per eV and atom at the Fermi level.", "The resistivity times λ is 12.8 × 10⁻¹⁶ Ω m² along a, 20.3 along c and 43.5 along b, with a harmonic mean of 20.0."]}, "run_times": {"this_property": ["r²SCAN single point with band energies, 13 runs (11 atoms, 240 k-points): from 14 s (bands at 79 k-points) to 47 s (bands at 320 k-points) on 16 vCPUs (AMD EPYC), summing to 7.4 min.", "BoltzTraP2, band interpolation and Boltzmann transport, 4 runs (11 atoms, 5 bands): from 3 s (79 irreducible k-points) to 8 s (1,243 irreducible k-points) on 4 vCPUs (AMD EPYC), summing to 18 s.", "BoltzTraP2, band interpolation and Boltzmann transport (11 atoms, 5 bands, 3,344 irreducible k-points): 37 s on 32 vCPUs (AMD EPYC).", "Together these used 2.3 vCPU-hours."]}}